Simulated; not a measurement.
{"series": "Responses to fields and strains: Hf0.5Zr0.5O2 with 1 La on cation sites, 1 X on cation sites and 1 anion vacancy, in a cell of 32 formula units, stress-free", "what_changes": "the element X", "about": "These values are gathered from the members' own records, and the series may have further members that aren't given here. A pair of members is compared in the methods that have both. The methods disagree on it if two put it in opposite orders, each by more than any stated margin, and it's otherwise too close to tell if one is within that margin. Signs are counted likewise. A percentage is null where the mean size is within the margin. Agreement between methods doesn't show that they're right.", "quantities": [{"quantity": "the polar phase's mean static permittivity", "methods_and_checks": ["DFT, for one domain at 0 K, from structures that the learned potential PET-MAD proposed. Each functional has its own relaxations. Against measurements, the static permittivity of stress-free cells in r²SCAN+rVV10 had errors of −31 to +145% (8 values) in HfO2 and its alloys and −11 to +27% (6 values) in ZrO2 and its alloys."], "members": [{"member": "Al", "r²SCAN+rVV10": 23.2, "r²SCAN": 23.9, "PBEsol": 24.5, "LDA": 23.1, "HSE06": 23.1}, {"member": "Y", "r²SCAN+rVV10": 23.3, "r²SCAN": 24.1, "PBEsol": 24.7, "LDA": 23.2, "HSE06": 23.2}, {"member": "Gd", "r²SCAN+rVV10": 23.4, "r²SCAN": 24.2, "PBEsol": 24.8, "LDA": 23.3, "HSE06": 23.4}, {"member": "Ga", "r²SCAN+rVV10": 23.3, "r²SCAN": 24.0, "PBEsol": 24.6, "LDA": 23.2, "HSE06": 23.2}, {"member": "Sc", "r²SCAN+rVV10": 23.4, "r²SCAN": 24.2, "PBEsol": 24.8, "LDA": 23.3, "HSE06": 23.3}], "agreement": {"margin": 0.2, "all methods": {"on_each_member's_sign": {"agree": 5, "disagree": 0}, "on_each_pair's_order": {"agree": 0, "disagree": 0, "too_close_to_tell": 10}}, "r²SCAN against r²SCAN+rVV10": {"on_each_member's_sign": {"agree": 5, "disagree": 0}, "on_each_pair's_order": {"agree": 0, "disagree": 0, "too_close_to_tell": 10}, "mean_difference": 0.76, "mean_absolute_difference_as_percent_of_the_mean_size": 3.3, "mean_absolute_difference_in_changes_between_members_as_percent_of_their_mean_size": null}, "PBEsol against r²SCAN+rVV10": {"on_each_member's_sign": {"agree": 5, "disagree": 0}, "on_each_pair's_order": {"agree": 0, "disagree": 0, "too_close_to_tell": 10}, "mean_difference": 1.36, "mean_absolute_difference_as_percent_of_the_mean_size": 5.8, "mean_absolute_difference_in_changes_between_members_as_percent_of_their_mean_size": null}, "LDA against r²SCAN+rVV10": {"on_each_member's_sign": {"agree": 5, "disagree": 0}, "on_each_pair's_order": {"agree": 0, "disagree": 0, "too_close_to_tell": 10}, "mean_difference": -0.1, "mean_absolute_difference_as_percent_of_the_mean_size": 0.4, "mean_absolute_difference_in_changes_between_members_as_percent_of_their_mean_size": null}, "HSE06 against r²SCAN+rVV10": {"on_each_member's_sign": {"agree": 5, "disagree": 0}, "on_each_pair's_order": {"agree": 0, "disagree": 0, "too_close_to_tell": 10}, "mean_difference": -0.08, "mean_absolute_difference_as_percent_of_the_mean_size": 0.3, "mean_absolute_difference_in_changes_between_members_as_percent_of_their_mean_size": null}}}, {"quantity": "the polar phase's e33, in C/m²", "methods_and_checks": ["DFT, for one domain at 0 K, from structures that the learned potential PET-MAD proposed. Each functional has its own relaxations. Signs are for an axis along the polarisation, as counted from the fluorite structure. This quantity wasn't checked against measurements in HfO2 or ZrO2."], "members": [{"member": "Al", "r²SCAN+rVV10": -1.68, "r²SCAN": -1.45, "PBEsol": -1.56, "LDA": -1.86, "HSE06": -1.38}, {"member": "Y", "r²SCAN+rVV10": -1.58, "r²SCAN": -1.41, "PBEsol": -1.48, "LDA": -1.68, "HSE06": -1.35}, {"member": "Gd", "r²SCAN+rVV10": -1.61, "r²SCAN": -1.43, "PBEsol": -1.5, "LDA": -1.71, "HSE06": -1.38}, {"member": "Ga", "r²SCAN+rVV10": -1.7, "r²SCAN": -1.46, "PBEsol": -1.57, "LDA": -1.87, "HSE06": -1.38}, {"member": "Sc", "r²SCAN+rVV10": -1.52, "r²SCAN": -1.36, "PBEsol": -1.43, "LDA": -1.63, "HSE06": -1.32}], "agreement": {"margin": 0.015, "all methods": {"on_each_member's_sign": {"agree": 5, "disagree": 0}, "on_each_pair's_order": {"agree": 7, "disagree": 0, "too_close_to_tell": 3}}, "r²SCAN against r²SCAN+rVV10": {"on_each_member's_sign": {"agree": 5, "disagree": 0}, "on_each_pair's_order": {"agree": 9, "disagree": 0, "too_close_to_tell": 1}, "mean_difference": 0.196, "mean_absolute_difference_as_percent_of_the_mean_size": 12.1, "mean_absolute_difference_in_changes_between_members_as_percent_of_their_mean_size": 47.8}, "PBEsol against r²SCAN+rVV10": {"on_each_member's_sign": {"agree": 5, "disagree": 0}, "on_each_pair's_order": {"agree": 9, "disagree": 0, "too_close_to_tell": 1}, "mean_difference": 0.11, "mean_absolute_difference_as_percent_of_the_mean_size": 6.8, "mean_absolute_difference_in_changes_between_members_as_percent_of_their_mean_size": 21.7}, "LDA against r²SCAN+rVV10": {"on_each_member's_sign": {"agree": 5, "disagree": 0}, "on_each_pair's_order": {"agree": 9, "disagree": 0, "too_close_to_tell": 1}, "mean_difference": -0.132, "mean_absolute_difference_as_percent_of_the_mean_size": 8.2, "mean_absolute_difference_in_changes_between_members_as_percent_of_their_mean_size": 50.0}, "HSE06 against r²SCAN+rVV10": {"on_each_member's_sign": {"agree": 5, "disagree": 0}, "on_each_pair's_order": {"agree": 7, "disagree": 0, "too_close_to_tell": 3}, "mean_difference": 0.256, "mean_absolute_difference_as_percent_of_the_mean_size": 15.8, "mean_absolute_difference_in_changes_between_members_as_percent_of_their_mean_size": 67.4}}}, {"quantity": "the polar phase's d33 with its plane clamped, in pm/V", "methods_and_checks": ["DFT, for one domain at 0 K, from structures that the learned potential PET-MAD proposed. Each functional has its own relaxations. Signs are for an axis along the polarisation, as counted from the fluorite structure. This quantity wasn't checked against measurements in HfO2 or ZrO2."], "members": [{"member": "Al", "r²SCAN+rVV10": -4.85, "r²SCAN": -4.09, "PBEsol": -4.62, "LDA": -5.49, "HSE06": -3.74}, {"member": "Y", "r²SCAN+rVV10": -4.35, "r²SCAN": -3.83, "PBEsol": -4.2, "LDA": -4.64, "HSE06": -3.56}, {"member": "Gd", "r²SCAN+rVV10": -4.49, "r²SCAN": -3.95, "PBEsol": -4.32, "LDA": -4.78, "HSE06": -3.67}, {"member": "Ga", "r²SCAN+rVV10": -4.87, "r²SCAN": -4.09, "PBEsol": -4.62, "LDA": -5.45, "HSE06": -3.73}, {"member": "Sc", "r²SCAN+rVV10": -4.1, "r²SCAN": -3.62, "PBEsol": -3.98, "LDA": -4.39, "HSE06": -3.4}], "agreement": {"margin": 0.05, "all methods": {"on_each_member's_sign": {"agree": 5, "disagree": 0}, "on_each_pair's_order": {"agree": 9, "disagree": 0, "too_close_to_tell": 1}}, "r²SCAN against r²SCAN+rVV10": {"on_each_member's_sign": {"agree": 5, "disagree": 0}, "on_each_pair's_order": {"agree": 9, "disagree": 0, "too_close_to_tell": 1}, "mean_difference": 0.616, "mean_absolute_difference_as_percent_of_the_mean_size": 13.6, "mean_absolute_difference_in_changes_between_members_as_percent_of_their_mean_size": 41.2}, "PBEsol against r²SCAN+rVV10": {"on_each_member's_sign": {"agree": 5, "disagree": 0}, "on_each_pair's_order": {"agree": 9, "disagree": 0, "too_close_to_tell": 1}, "mean_difference": 0.184, "mean_absolute_difference_as_percent_of_the_mean_size": 4.1, "mean_absolute_difference_in_changes_between_members_as_percent_of_their_mean_size": 16.7}, "LDA against r²SCAN+rVV10": {"on_each_member's_sign": {"agree": 5, "disagree": 0}, "on_each_pair's_order": {"agree": 9, "disagree": 0, "too_close_to_tell": 1}, "mean_difference": -0.418, "mean_absolute_difference_as_percent_of_the_mean_size": 9.2, "mean_absolute_difference_in_changes_between_members_as_percent_of_their_mean_size": 48.5}, "HSE06 against r²SCAN+rVV10": {"on_each_member's_sign": {"agree": 5, "disagree": 0}, "on_each_pair's_order": {"agree": 9, "disagree": 0, "too_close_to_tell": 1}, "mean_difference": 0.912, "mean_absolute_difference_as_percent_of_the_mean_size": 20.1, "mean_absolute_difference_in_changes_between_members_as_percent_of_their_mean_size": 58.8}}}, {"quantity": "the tetragonal phase's mean static permittivity", "methods_and_checks": ["DFT, for one domain at 0 K, from structures that the learned potential PET-MAD proposed. Each functional has its own relaxations. Against measurements, the static permittivity of stress-free cells in r²SCAN+rVV10 had errors of −31 to +145% (8 values) in HfO2 and its alloys and −11 to +27% (6 values) in ZrO2 and its alloys."], "members": [{"member": "Al", "note": "In every method the tetragonal cell has distorted with the cell's own period, and only 42 to 69% of the Hf and Zr that could have eight bonds keep them. That can halve its permittivity. In r²SCAN+rVV10 the tetragonal cell would deform if it were wholly free, so its permittivity is only that of a held cell. The other methods weren't tested for that.", "PBEsol": 32.6, "LDA": 37.0, "HSE06": 31.6}, {"member": "Y", "note": "In r²SCAN+rVV10, r²SCAN, PBEsol and HSE06 the tetragonal cell has distorted with the cell's own period, and only 46 to 61% of the Hf and Zr that could have eight bonds keep them. That can halve its permittivity. The other methods are in a less distorted form. In r²SCAN+rVV10 the tetragonal cell would deform if it were wholly free, so its permittivity is only that of a held cell. The other methods weren't tested for that. The tetragonal phase's ions don't respond linearly to fields of ±1 MV/cm in r²SCAN+rVV10, so its linear values may hold only for much smaller ones. The tetragonal phase's atoms moved further after its cell was relaxed, which leaves a stress of 0.6 GPa in PBEsol.", "PBEsol": 42.2, "LDA": 45.8, "HSE06": 38.8}, {"member": "Gd", "note": "In every method the tetragonal cell has distorted with the cell's own period, and only 50 to 57% of the Hf and Zr that could have eight bonds keep them. That can halve its permittivity. In r²SCAN+rVV10 the tetragonal cell would deform if it were wholly free, so its permittivity is only that of a held cell. The other methods weren't tested for that. The tetragonal phase's ions don't respond linearly to fields of ±1 MV/cm in r²SCAN+rVV10, so its linear values may hold only for much smaller ones.", "PBEsol": 36.6, "LDA": 33.4, "HSE06": 37.2}, {"member": "Ga", "note": "In r²SCAN, PBEsol and HSE06 the tetragonal cell has distorted with the cell's own period, and only 69 to 76% of the Hf and Zr that could have eight bonds keep them. That can halve its permittivity. In r²SCAN+rVV10 the tetragonal cell would deform if it were wholly free, so its permittivity is only that of a held cell. The other methods weren't tested for that. The tetragonal phase's ions don't respond linearly to fields of ±1 MV/cm in r²SCAN+rVV10, so its linear values may hold only for much smaller ones.", "PBEsol": 47.7, "LDA": 34.9, "HSE06": 41.8}, {"member": "Sc", "note": "In every method the tetragonal cell has distorted with the cell's own period, and only 50 to 61% of the Hf and Zr that could have eight bonds keep them. That can halve its permittivity.", "r²SCAN+rVV10": 35.8, "r²SCAN": 35.7, "PBEsol": 34.9, "LDA": 33.3, "HSE06": 31.6}]}, {"quantity": "the monoclinic phase's mean static permittivity", "methods_and_checks": ["DFT, for one domain at 0 K, from structures that the learned potential PET-MAD proposed. Each functional has its own relaxations. Against measurements, the static permittivity of stress-free cells in r²SCAN+rVV10 had errors of −31 to +145% (8 values) in HfO2 and its alloys and −11 to +27% (6 values) in ZrO2 and its alloys."], "members": [{"member": "Al", "r²SCAN+rVV10": 19.1, "r²SCAN": 19.6, "PBEsol": 20.0, "LDA": 18.9, "HSE06": 19.0}, {"member": "Y", "r²SCAN+rVV10": 18.9, "r²SCAN": 19.3, "PBEsol": 19.8, "LDA": 18.7, "HSE06": 18.6}, {"member": "Gd", "r²SCAN+rVV10": 18.9, "r²SCAN": 19.4, "PBEsol": 19.9, "LDA": 18.8, "HSE06": 18.7}, {"member": "Ga", "r²SCAN+rVV10": 19.1, "r²SCAN": 19.6, "PBEsol": 20.1, "LDA": 19.0, "HSE06": 18.9}, {"member": "Sc", "r²SCAN+rVV10": 18.9, "r²SCAN": 19.3, "PBEsol": 19.8, "LDA": 18.8, "HSE06": 18.6}], "agreement": {"margin": 0.2, "all methods": {"on_each_member's_sign": {"agree": 5, "disagree": 0}, "on_each_pair's_order": {"agree": 0, "disagree": 0, "too_close_to_tell": 10}}, "r²SCAN against r²SCAN+rVV10": {"on_each_member's_sign": {"agree": 5, "disagree": 0}, "on_each_pair's_order": {"agree": 0, "disagree": 0, "too_close_to_tell": 10}, "mean_difference": 0.46, "mean_absolute_difference_as_percent_of_the_mean_size": 2.4, "mean_absolute_difference_in_changes_between_members_as_percent_of_their_mean_size": null}, "PBEsol against r²SCAN+rVV10": {"on_each_member's_sign": {"agree": 5, "disagree": 0}, "on_each_pair's_order": {"agree": 0, "disagree": 0, "too_close_to_tell": 10}, "mean_difference": 0.94, "mean_absolute_difference_as_percent_of_the_mean_size": 5.0, "mean_absolute_difference_in_changes_between_members_as_percent_of_their_mean_size": null}, "LDA against r²SCAN+rVV10": {"on_each_member's_sign": {"agree": 5, "disagree": 0}, "on_each_pair's_order": {"agree": 0, "disagree": 0, "too_close_to_tell": 10}, "mean_difference": -0.14, "mean_absolute_difference_as_percent_of_the_mean_size": 0.7, "mean_absolute_difference_in_changes_between_members_as_percent_of_their_mean_size": null}, "HSE06 against r²SCAN+rVV10": {"on_each_member's_sign": {"agree": 5, "disagree": 0}, "on_each_pair's_order": {"agree": 0, "disagree": 0, "too_close_to_tell": 10}, "mean_difference": -0.22, "mean_absolute_difference_as_percent_of_the_mean_size": 1.2, "mean_absolute_difference_in_changes_between_members_as_percent_of_their_mean_size": null}}}]}